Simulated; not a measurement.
{"material": "Ccce AuSn₄(010) on C2/m CuAl(001)", "family": "joints between two conductors", "design": {"substrate": "CuAl", "film": "AuSn4", "fit": 1}, "method": "One abrupt interface between two stoichiometric slabs in vacuum, at 0 K, with the film strained to the substrate. Indices are on the axes of each space group's standard setting. Each crystal was relaxed beforehand in r²SCAN+rVV10 in VASP. The learned potential PET-MAD ranked its faces and endings, and with D3 chose the arrangement, and but for magnetic metals and some other magnets set the film's thinning and inner displacements and each slab's far face, which DFT holds as they are. r²SCAN+rVV10 in our DFT code (PAW, 480 eV, dipole correction) relaxed up to 6 Å on each side of the interface, and the same atoms of each slab alone, for up to three pairs of endings. The values are those of the pair with the highest work of separation less the cost of its two cuts, which is the potential's less what the bare slabs gain in DFT.", "check_against_measurements": {"summary": "The works were compared with published values for 30 pairs. The 6 pairs of solid elements, whose values rest on estimated surface energies, were 0.27 J/m² off (root mean square), but the 24 of a metal on a carbide, nitride or boride, mostly measured as liquid drops and then raised by 28% (the median by which the solid metals' calculated surface energies exceed their liquids' measured surface tensions), were 1.3 J/m² too high on average, and their differences hardly beat predicting none (1.15 against 1.26 J/m²). The work functions of 41 faces, nearly all of elements, were 0.31 eV off, and 0.11 eV too low on average. Works between other compounds, and the distance, are unchecked. About a fifth of the library was added after this comparison: most of its magnets, ordered alloys and semimetals, every crystal of over 24 atoms, and those with Pr, Nd or a noble gas.", "properties": {"work of separation": {"bar": "missed, with an error in a change of 1.18 J/m², against a bar of 0.45 and 1.44 for predicting no change", "least_change_taken_as_resolved": "1.45 J/m²"}, "contact potential": {"bar": "missed, with an error in a change of 0.41 eV, against a bar of 0.30 and 0.82 for predicting no change", "least_change_taken_as_resolved": "0.45 eV"}}}, "warnings": ["Nothing tests how far the two crystals would react in time, or whether this interface could be grown. Other faces, endings or oxygen contents can give very different values."], "caution": "Some of these results are doubtful; see the notes after them.", "substrate": {"formula": "CuAl", "space_group": "C2/m", "lattice_lengths_A": [11.932, 4.062, 6.834], "face": "(001)", "cells_in_the_ending": 1, "outer_planes_before_relaxing": "Cu₂, Al₂ at 1.4 Å, Al at 1.7 Å, Cu₂ at 3.0 Å", "on_the_relaxed_bare_face": "each element's outermost atom lies at a depth of 0.0 Å for Cu and 1.1 Å for Al", "bare_work_function_eV": 4.47}, "film": {"formula": "AuSn4", "space_group": "Ccce", "lattice_lengths_A": [6.533, 11.803, 6.516], "face": "(010)", "cells_in_the_ending": 1, "outer_planes_before_relaxing": "Au, Sn₄ at 1.5 Å (the cut goes through a plane of Au₂, and leaves it partly filled, with Au)", "on_the_relaxed_bare_face": "each element's outermost atom lies at a depth of 0.0 Å for Sn and 1.1 Å for Au", "note": "The lattice lengths are the unstrained crystal's, and the bare levels the strained film's.", "bare_work_function_eV": 4.24}, "fit": "3 cells of AuSn₄(010) on 5 of CuAl(001), with [001] along [110], in 121.2 Å² and 210 atoms; the film is strained by −1.7% and −3.5% in the plane and +3.0% along its normal", "values": {"work_of_separation_J_per_m2": 1.93, "shortest_distance_across_A": 2.62, "contact_potential_eV": -0.22}, "standard_errors": {"work_of_separation_J_per_m2": 0.01, "contact_potential_eV": 0.16}, "definitions": {"work_of_separation_J_per_m2": "The energy to part the interface into two relaxed slabs, with the film still strained.", "shortest_distance_across_A": "The shortest distance between an atom of the substrate and one of the film.", "contact_potential_eV": "The film's work function less the substrate's, on the bare faces that join.", "standard_errors": "Rough allowances for tied endings, a field in a slab, charge in r²SCAN's bands or a semimetal's gap on the k-mesh. They aren't statistical, and leave out the method's own error."}, "search": ["the learned potential PET-MAD, with D3's dispersion, relaxed 30 placings of 3 pairs of endings, and has a work of separation of 2.09 J/m² for this one", "CuAl ends, before relaxing and in one cell of its face, in Cu₂, Al₂ at 1.4 Å, Al at 1.7 Å, Cu₂ at 3.0 Å", "AuSn₄ ends, before relaxing and in one cell of its face, in Au, Sn₄ at 1.5 Å (the cut goes through a plane of Au₂, and leaves it partly filled, with Au)"], "other_endings": ["in the same DFT with CuAl ending in Cu₂, CuAl₂ at 1.3 Å, Cu₂ at 2.7 Å, which ranks 0.13 J/m² behind: contact potential −0.54 eV and work of separation 1.91 J/m², with a bare work function of 4.78 eV for CuAl and Sn–Cu nearest across (its joined cell's furthest atom, of Au, moved 2.28 Å; less sure, for a rearranged joined cell and a rearranged bare slab)", "in the same DFT with CuAl ending in CuAl₂, Cu₂ at 1.3 Å, Al₂ at 2.7 Å, which ranks 0.56 J/m² behind: contact potential +0.23 eV and work of separation 1.37 J/m², with a bare work function of 4.01 eV for CuAl and Au–Al nearest across (its joined cell's furthest atom, of Au, moved 0.68 Å; less sure, for a rearranged bare slab)", "another pair of endings ties with the first, in this ranking or in the potential's alone, so its values could have come first"], "bonding": "shortest distance across 2.62 Å (Sn–Cu, the film's atom first); contacts within 1.17 times their covalent radii and 0.7 Å of both atoms' shortest: Sn–Cu 26.4 per nm² at 2.62–3.09 Å, Au–Cu 6.6 per nm² at 2.63–2.90 Å, Au–Al 0.8 per nm² at 2.68 Å, Sn–Al 3.3 per nm² at 2.86–2.93 Å", "structure": {"cell_A": [[-2.031, 5.966, 0.0], [-18.28, -5.966, 0.0], [0.0, 0.0, 40.32]], "symbols": "Al Cu Al Cu Cu Al Al Al Cu Cu Al Cu Al Cu Cu Al Al Al Cu Cu Al Cu Al Cu Cu Al Al Al Cu Cu Al Cu Al Cu Cu Al Al Al Cu Cu Al Cu Al Cu Cu Al Al Al Cu Cu Al Cu Al Cu Cu Al Al Al Cu Cu Al Cu Al Cu Cu Al Al Al Cu Cu Al Cu Al Cu Cu Al Al Al Cu Cu Al Cu Al Cu Cu Al Al Al Cu Cu Al Cu Al Cu Cu Al Al Al Cu Cu Al Cu Al Cu Cu Al Al Al Cu Cu Al Cu Al Cu Cu Al Al Al Cu Cu Al Cu Al Cu Cu Al Al Al Cu Cu Al Cu Al Cu Cu Al Al Al Cu Cu Al Cu Al Cu Cu Al Al Al Cu Cu Au Sn Sn Sn Sn Sn Sn Sn Sn Au Au Sn Sn Sn Sn Sn Sn Sn Sn Au Au Sn Sn Sn Sn Sn Sn Sn Sn Au Au Sn Sn Sn Sn Sn Sn Sn Sn Au Au Sn Sn Sn Sn Sn Sn Sn Sn Au Au Sn Sn Sn Sn Sn Sn Sn Sn Au", "substrate_atoms": 150, "positions_from_the_learned_potential_A": [[-14.22, 1.69, 6.68], [-12.19, 0.29, 6.69], [-10.16, -1.08, 6.83], [-12.19, 2.49, 7.84], [-12.19, -1.93, 7.88], [-12.19, 0.19, 9.18], [-12.19, -3.76, 9.42], [-10.16, -1.79, 9.67], [-14.22, 0.32, 10.88], [-12.19, 1.93, 10.92], [-12.19, -0.39, 12.17], [-10.16, -1.84, 12.2], [-12.19, -3.28, 12.22], [-14.22, 0.35, 13.48], [-12.19, 1.99, 13.54], [-10.16, -1.9, 14.79], [-12.19, 0.11, 15.0], [-12.19, -3.84, 15.22], [-12.19, -1.76, 16.46], [-10.16, -0.12, 16.53], [-10.16, -2.48, 17.77], [-12.19, -3.91, 17.8], [-12.19, 0.63, 17.82], [-12.19, -1.73, 19.06], [-10.16, -0.1, 19.11], [-12.19, -3.97, 20.37], [-10.17, -1.93, 20.61], [-12.19, 0.06, 20.74], [-12.19, 2.11, 22.02], [-12.18, -2.15, 22.06], [-10.16, 1.69, 6.68], [-8.13, 0.29, 6.69], [-6.1, -1.08, 6.83], [-8.13, 2.49, 7.84], [-8.13, -1.93, 7.88], [-8.12, 0.19, 9.18], [-10.16, 2.21, 9.42], [-6.1, -1.79, 9.67], [-10.16, 0.32, 10.88], [-8.13, 1.93, 10.92], [-8.12, -0.39, 12.17], [-6.09, -1.84, 12.2], [-10.16, 2.68, 12.22], [-10.16, 0.35, 13.48], [-8.12, 1.99, 13.54], [-6.09, -1.9, 14.79], [-8.12, 0.11, 15.0], [-10.16, 2.12, 15.22], [-8.12, -1.76, 16.46], [-6.09, -0.12, 16.53], [-8.12, 3.49, 17.76], [-10.16, 2.06, 17.79], [-8.13, 0.63, 17.8], [-8.13, -1.73, 19.07], [-6.09, -0.1, 19.1], [-10.17, 1.99, 20.35], [-6.1, -1.93, 20.59], [-8.13, 0.08, 20.69], [-8.11, 2.13, 21.98], [-8.14, -2.15, 21.99], [-6.1, 1.69, 6.68], [-4.07, 0.29, 6.69], [-4.07, 4.88, 6.83], [-4.07, 2.49, 7.84], [-6.1, 4.04, 7.88], [-4.06, 0.19, 9.18], [-6.09, 2.21, 9.42], [-4.07, 4.18, 9.67], [-6.09, 0.32, 10.88], [-4.06, 1.93, 10.92], [-4.06, -0.39, 12.17], [-4.06, 4.13, 12.2], [-6.09, 2.68, 12.22], [-6.09, 0.35, 13.48], [-4.06, 1.99, 13.54], [-4.06, 4.07, 14.79], [-4.06, 0.11, 15.0], [-6.09, 2.12, 15.22], [-6.09, 4.2, 16.46], [-2.03, -0.12, 16.53], [-4.06, 3.48, 17.76], [-6.09, 2.06, 17.79], [-4.06, 0.62, 17.82], [-6.08, 4.23, 19.07], [-2.03, -0.12, 19.12], [-6.06, 1.97, 20.35], [-4.05, 4.01, 20.64], [-4.06, 0.04, 20.73], [-4.01, 2.05, 22.01], [-6.12, 3.78, 22.0], [-2.04, 1.69, 6.68], [-18.29, -5.68, 6.69], [-18.29, -1.08, 6.83], [-18.28, -3.47, 7.84], [-2.04, 4.04, 7.88], [-18.28, -5.78, 9.18], [-2.03, 2.21, 9.42], [-18.28, -1.79, 9.67], [-2.03, 0.32, 10.88], [-18.28, -4.03, 10.92], [-2.03, 5.57, 12.17], [-18.28, -1.84, 12.2], [-2.03, 2.68, 12.22], [-2.03, 0.35, 13.48], [-18.28, -3.98, 13.54], [-18.28, -1.9, 14.79], [-18.28, -5.85, 15.0], [-2.03, 2.12, 15.22], [-2.03, 4.2, 16.46], [-18.28, -0.12, 16.53], [-18.28, -2.48, 17.77], [-2.03, 2.05, 17.79], [-18.27, -5.35, 17.83], [-2.03, 4.22, 19.08], [-18.27, -0.11, 19.13], [-2.03, 1.97, 20.35], [-18.28, -1.97, 20.62], [-18.27, -5.91, 20.74], [-18.3, -3.89, 22.05], [-2.01, 3.77, 22.03], [-16.26, -4.28, 6.68], [-16.26, 0.29, 6.69], [-14.22, -1.08, 6.83], [-14.22, -3.47, 7.84], [-16.25, -1.93, 7.88], [-16.25, 0.19, 9.18], [-16.25, -3.76, 9.42], [-14.22, -1.79, 9.67], [-18.28, 0.32, 10.88], [-14.22, -4.03, 10.92], [-16.25, -0.39, 12.17], [-14.22, -1.84, 12.2], [-16.25, -3.28, 12.22], [-18.28, 0.35, 13.48], [-14.22, -3.98, 13.54], [-14.22, -1.9, 14.79], [-16.25, 0.11, 15.0], [-16.25, -3.84, 15.22], [-16.25, -1.76, 16.46], [-14.22, -0.12, 16.53], [-14.22, -2.47, 17.77], [-16.25, -3.91, 17.8], [-16.25, 0.62, 17.83], [-16.25, -1.72, 19.11], [-14.22, -0.09, 19.13], [-16.24, -4.0, 20.35], [-14.2, -1.93, 20.61], [-16.24, 0.05, 20.82], [-14.21, -3.81, 22.03], [-16.23, -2.24, 22.03], [-11.27, -0.8, 33.64], [-6.52, -0.93, 32.97], [-9.92, 1.32, 32.96], [-9.08, -2.1, 33.06], [-7.36, 2.49, 33.03], [-5.89, -0.12, 30.17], [-10.58, 0.54, 30.17], [-8.6, -2.11, 30.16], [-7.88, 2.53, 30.14], [-8.23, 0.2, 28.54], [-12.29, 2.19, 28.56], [-10.0, -1.43, 27.05], [-6.52, 1.84, 26.93], [-6.49, -1.43, 27.0], [-9.96, 1.87, 26.81], [-10.02, -2.16, 24.2], [-8.24, 0.03, 23.52], [-6.21, -1.95, 24.06], [-11.97, -0.01, 23.66], [-10.09, 1.93, 24.0], [-5.18, 1.19, 33.64], [-0.43, 1.06, 32.97], [-3.83, 3.31, 32.96], [-2.99, -0.11, 33.06], [-19.55, -1.49, 33.03], [-18.07, -4.1, 30.17], [-4.49, 2.53, 30.17], [-2.5, -0.12, 30.16], [-1.79, 4.52, 30.14], [-2.14, 2.19, 28.54], [-6.2, 4.18, 28.56], [-3.76, 0.52, 26.86], [-18.77, -2.1, 26.89], [-0.39, 0.63, 26.83], [-3.85, 3.87, 26.76], [-3.96, -0.1, 23.67], [-2.11, 2.1, 24.28], [-0.23, -0.05, 23.64], [-6.06, 1.92, 23.98], [-4.11, 3.93, 23.93], [-17.36, -2.79, 33.64], [-12.61, -2.92, 32.97], [-16.01, -0.67, 32.96], [-15.17, -4.08, 33.06], [-13.45, 0.5, 33.03], [-11.98, -2.11, 30.17], [-16.68, -1.45, 30.17], [-14.69, -4.1, 30.16], [-13.97, 0.54, 30.14], [-14.33, -1.78, 28.54], [-18.39, 0.21, 28.56], [-16.01, -3.47, 26.9], [-12.75, -0.1, 26.82], [-12.62, -3.39, 26.86], [-16.06, -0.18, 26.65], [-16.18, -4.22, 23.98], [-14.25, -1.85, 24.06], [-14.28, 1.8, 23.92], [-18.21, -1.82, 23.9], [-16.21, -0.05, 23.52]], "relaxed_positions_A": [[-14.22, 1.69, 6.68], [-12.19, 0.29, 6.69], [-10.16, -1.08, 6.83], [-12.19, 2.49, 7.84], [-12.19, -1.93, 7.88], [-12.19, 0.19, 9.18], [-12.19, -3.76, 9.42], [-10.16, -1.79, 9.67], [-14.22, 0.32, 10.88], [-12.19, 1.93, 10.92], [-12.19, -0.39, 12.17], [-10.16, -1.84, 12.2], [-12.19, -3.28, 12.22], [-14.22, 0.35, 13.48], [-12.19, 1.99, 13.54], [-10.16, -1.9, 14.79], [-12.19, 0.11, 15.0], [-12.19, -3.84, 15.22], [-12.19, -1.76, 16.46], [-10.16, -0.12, 16.53], [-10.16, -2.46, 17.79], [-12.19, -3.9, 17.82], [-12.19, 0.62, 17.83], [-12.19, -1.73, 19.08], [-10.15, -0.07, 19.14], [-12.19, -3.96, 20.43], [-10.16, -1.91, 20.66], [-12.18, 0.07, 20.76], [-12.17, 2.13, 22.06], [-12.18, -2.14, 22.12], [-10.16, 1.69, 6.68], [-8.13, 0.29, 6.69], [-6.1, -1.08, 6.83], [-8.13, 2.49, 7.84], [-8.13, -1.93, 7.88], [-8.12, 0.19, 9.18], [-10.16, 2.21, 9.42], [-6.1, -1.79, 9.67], [-10.16, 0.32, 10.88], [-8.13, 1.93, 10.92], [-8.12, -0.39, 12.17], [-6.09, -1.84, 12.2], [-10.16, 2.68, 12.22], [-10.16, 0.35, 13.48], [-8.12, 1.99, 13.54], [-6.09, -1.9, 14.79], [-8.12, 0.11, 15.0], [-10.16, 2.12, 15.22], [-8.12, -1.76, 16.46], [-6.09, -0.12, 16.53], [-8.12, 3.51, 17.79], [-10.16, 2.07, 17.8], [-8.12, 0.63, 17.82], [-8.13, -1.72, 19.07], [-6.1, -0.08, 19.14], [-10.15, 2.01, 20.4], [-6.1, -1.91, 20.64], [-8.13, 0.08, 20.74], [-8.12, 2.15, 22.05], [-8.14, -2.14, 22.08], [-6.1, 1.69, 6.68], [-4.07, 0.29, 6.69], [-4.07, 4.88, 6.83], [-4.07, 2.49, 7.84], [-6.1, 4.04, 7.88], [-4.06, 0.19, 9.18], [-6.09, 2.21, 9.42], [-4.07, 4.18, 9.67], [-6.09, 0.32, 10.88], [-4.06, 1.93, 10.92], [-4.06, -0.39, 12.17], [-4.06, 4.13, 12.2], [-6.09, 2.68, 12.22], [-6.09, 0.35, 13.48], [-4.06, 1.99, 13.54], [-4.06, 4.07, 14.79], [-4.06, 0.11, 15.0], [-6.09, 2.12, 15.22], [-6.09, 4.2, 16.46], [-2.03, -0.12, 16.53], [-4.06, 3.51, 17.79], [-6.09, 2.06, 17.81], [-4.06, 0.62, 17.83], [-6.08, 4.23, 19.08], [-2.02, -0.1, 19.15], [-6.08, 1.99, 20.4], [-4.04, 4.03, 20.68], [-4.06, 0.06, 20.76], [-4.02, 2.08, 22.05], [-6.1, 3.79, 22.05], [-2.04, 1.69, 6.68], [-18.29, -5.68, 6.69], [-18.29, -1.08, 6.83], [-18.28, -3.47, 7.84], [-2.04, 4.04, 7.88], [-18.28, -5.78, 9.18], [-2.03, 2.21, 9.42], [-18.28, -1.79, 9.67], [-2.03, 0.32, 10.88], [-18.28, -4.03, 10.92], [-2.03, 5.57, 12.17], [-18.28, -1.84, 12.2], [-2.03, 2.68, 12.22], [-2.03, 0.35, 13.48], [-18.28, -3.98, 13.54], [-18.28, -1.9, 14.79], [-18.28, -5.85, 15.0], [-2.03, 2.12, 15.22], [-2.03, 4.2, 16.46], [-18.28, -0.12, 16.53], [-18.27, -2.46, 17.8], [-2.02, 2.06, 17.81], [-18.27, -5.36, 17.84], [-2.03, 4.22, 19.09], [-18.27, -0.09, 19.15], [-2.02, 1.98, 20.42], [-18.27, -1.95, 20.65], [-18.26, -5.91, 20.76], [-18.29, -3.87, 22.09], [-2.0, 3.79, 22.1], [-16.26, -4.28, 6.68], [-16.26, 0.29, 6.69], [-14.22, -1.08, 6.83], [-14.22, -3.47, 7.84], [-16.25, -1.93, 7.88], [-16.25, 0.19, 9.18], [-16.25, -3.76, 9.42], [-14.22, -1.79, 9.67], [-18.28, 0.32, 10.88], [-14.22, -4.03, 10.92], [-16.25, -0.39, 12.17], [-14.22, -1.84, 12.2], [-16.25, -3.28, 12.22], [-18.28, 0.35, 13.48], [-14.22, -3.98, 13.54], [-14.22, -1.9, 14.79], [-16.25, 0.11, 15.0], [-16.25, -3.84, 15.22], [-16.25, -1.76, 16.46], [-14.22, -0.12, 16.53], [-14.22, -2.45, 17.8], [-16.25, -3.9, 17.82], [-16.25, 0.61, 17.84], [-16.24, -1.72, 19.11], [-14.22, -0.07, 19.16], [-16.23, -3.98, 20.4], [-14.2, -1.91, 20.66], [-16.25, 0.06, 20.84], [-14.22, -3.79, 22.07], [-16.23, -2.22, 22.08], [-11.31, -0.74, 33.69], [-6.56, -0.87, 33.03], [-9.96, 1.38, 33.02], [-9.12, -2.04, 33.12], [-7.4, 2.54, 33.09], [-5.92, -0.06, 30.23], [-10.62, 0.6, 30.23], [-8.64, -2.05, 30.22], [-7.92, 2.59, 30.2], [-8.27, 0.26, 28.6], [-12.33, 2.25, 28.62], [-10.06, -1.36, 27.16], [-6.54, 1.89, 27.01], [-6.54, -1.37, 27.09], [-9.97, 1.95, 26.88], [-10.03, -2.16, 24.34], [-8.25, 0.04, 23.6], [-6.21, -1.94, 24.17], [-11.96, -0.0, 23.68], [-10.1, 1.95, 24.08], [-5.21, 1.25, 33.69], [-0.46, 1.12, 33.03], [-3.86, 3.37, 33.02], [-3.02, -0.05, 33.12], [-19.58, -1.43, 33.09], [-18.11, -4.04, 30.23], [-4.53, 2.59, 30.23], [-2.54, -0.06, 30.22], [-1.82, 4.58, 30.2], [-2.18, 2.25, 28.6], [-6.24, 4.24, 28.62], [-3.78, 0.56, 26.92], [-18.79, -2.07, 26.96], [-0.44, 0.64, 26.94], [-3.88, 3.92, 26.84], [-3.96, -0.08, 23.68], [-2.11, 2.11, 24.36], [-0.23, -0.04, 23.67], [-6.05, 1.94, 24.05], [-4.11, 3.94, 24.01], [-17.4, -2.73, 33.69], [-12.65, -2.86, 33.03], [-16.05, -0.61, 33.02], [-15.21, -4.03, 33.12], [-13.49, 0.56, 33.09], [-12.02, -2.05, 30.23], [-16.71, -1.39, 30.23], [-14.73, -4.04, 30.22], [-14.01, 0.6, 30.2], [-14.36, -1.73, 28.6], [-18.42, 0.26, 28.62], [-16.05, -3.41, 26.97], [-12.78, -0.06, 26.9], [-12.66, -3.38, 26.95], [-16.08, -0.14, 26.78], [-16.18, -4.21, 24.04], [-14.27, -1.82, 24.14], [-14.28, 1.8, 23.98], [-18.2, -1.81, 23.98], [-16.22, -0.03, 23.53]], "largest_force_eV_per_A": 0.02}, "notes_on_the_results": {"warnings": ["The joined cell has rearranged, moving an atom of Au in AuSn₄ by 2.2 Å, and another search could end elsewhere.", "Alone, the slab of AuSn₄ has rearranged, moving an atom of Au by 2.8 Å. Its bare levels are that slab's, and the work is measured against it."]}, "run_times": ["structure search with the learned potential PET-MAD and D3 (210 atoms): 341 s on 16 vCPUs (AMD EPYC).", "r²SCAN+rVV10 relaxation of a slab in our DFT code, 7 runs (60 to 210 atoms): 263 to 1,203 s each on 16 vCPUs (Intel Xeon).", "r²SCAN+rVV10 single point of a slab in our DFT code, 3 runs (210 atoms): 401 to 525 s each on 60 vCPUs (AMD EPYC, Intel Xeon).", "r²SCAN+rVV10 single point of a slab in our DFT code, 4 runs (60 to 150 atoms): 109 to 430 s each on 16 vCPUs (Intel Xeon)."]}